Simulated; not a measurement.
{"formula": "Ag3SnF7", "space_group": "Cm", "property": "Mössbauer parameters", "of": {"nucleus": "119Sn"}, "method": {"name": "r²SCAN", "program": "dft", "known_error": "In our tests its isomer shifts missed 27 measured ones by 0.12 mm/s on average, and its splittings were typically a quarter off, and too large for tin(II)."}, "notes": ["The parameters are for atoms at rest. Velocities are for the γ ray of 23.87 keV. The splitting has the sign of eQVzz, for the excited level's tabulated quadrupole moment Q of −132 mb (Stone, IAEA, INDC(NDS)-0833, 2021).", "The isomer shift is against CaSnO₃ or SnO₂, from the density at the nucleus by a straight line that is fitted to the measured shifts of 27 sites. How well it ranks similar crystals hasn't been tested.", "Spin–orbit coupling is left out, which can move the gradients at and beside Sn. In our tests it moved some heavy elements' by next to nothing, and Bi's in Bi₂Se₃ by over half.", "The remaining notes are on the crystal's structure and ground state.", "r²SCAN puts Cu's and Ag's filled d levels too high, so such a compound's gap is typically 1 to 2 eV too narrow, and can close.", "With spin–orbit coupling a gap in r²SCAN is usually too narrow, so it needn't be nearer the real one than the gap without."], "values": {"sites": {"Sn": {"isomer_shift_mm_per_s": -0.28, "quadrupole_splitting_mm_per_s": -0.25, "Vzz_1e21_V_per_m2": 2.86, "asymmetry": 0.45, "Vzz_axis": "at 77° to its shortest bond (to F)"}}}, "structure": {"cell": {"a": 7.939, "b": 7.881, "c": 5.92, "beta": 121.99}, "sites": [["Ag", "2a", 0, 0, 0], ["Ag", "4b", 0.0093, 0.2472, 0.3947], ["Sn", "2a", 0.4781, 0, 0.8682], ["F", "2a", 0.2142, 0, 0.4928], ["F", "2a", 0.3209, 0, 0.038], ["F", "2a", 0.637, 0, 0.6998], ["F", "4b", 0.178, 0.3436, 0.1707], ["F", "4b", 0.4046, 0.2462, 0.734]], "relaxed_in": "r²SCAN", "starting_structure": "a calculated one from the Alexandria database"}, "ground_state": {"method": "r²SCAN", "program": "dft", "energy_above_hull_meV_per_atom": 30, "magnetic_order": "none"}, "notes_on_the_results": {"notes": ["By Löwdin's projections, Sn's valence shell holds 0.74 s and 1.26 p electrons, of which the p orbital along the axis of Vzz holds 0.42 electrons, and the two across it 0.42 each on average. These counts move charge from anions to cations, so they compare only between sites with like neighbours, and to about 0.03 electron. In our tests an imbalance of under 0.2 electron followed the gradient poorly. In a few test crystals an s electron was worth about +3.6 mm/s of shift, and a p electron −0.4."]}, "run_times": {"this_property": ["r²SCAN single point with electric field gradients (11 atoms, 252 k-points): 24 s on 4 vCPUs (AMD EPYC).", "r²SCAN single point (11 atoms, 252 k-points): 32 s on 4 vCPUs (AMD EPYC).", "Together these used 3.7 vCPU-minutes."]}}